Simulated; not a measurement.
{"material": "amorphous Hf₆₅Zr₁₉Y₁₁Ti₅ oxide", "nominal_atomic_percent": {"Hf": 22.07, "O": 66.04, "Ti": 1.7, "Y": 3.74, "Zr": 6.45}, "how_its_cells_were_made": "The learned potential PET-MAD-S 1.6 cooled 6 melts of about 100 atoms (starting temperature 4200 to 4500 K) at 92 to 290 K/ps, with its pressure corrected to DFT's, to 45% of their starting temperature, and then to 300 K in a few ps. VASP, in r²SCAN+rVV10 without spin, then relaxed each glass's atoms and volume at 0 K. Springs kept the hot anions from pairing. So fast a quench leaves more disorder than a real glass has, and the composition may really crystallise or unmix.", "cell": "Number 5 of 6. One cell's values scatter about the glass's.", "atoms_in_the_cell": {"Hf": 22, "O": 65, "Ti": 2, "Y": 2, "Zr": 7}, "structure": {"method": "A learned potential's quench, last relaxed in r²SCAN+rVV10 by our DFT code.", "cubic_cell_side_angstrom": 10.603, "positions_angstrom": {"Hf": [[0.59, 5.29, 5.3], [1.55, 3.07, 7.84], [0.62, 2.06, 2.73], [5.76, 8.6, 9.48], [5.41, 5.39, 7.66], [9.81, 7.0, 2.94], [7.4, 3.44, 9.04], [10.53, 5.17, 10.38], [9.26, 8.44, 9.81], [4.06, 8.98, 6.52], [4.46, 1.37, 8.37], [1.71, 9.79, 4.45], [9.39, 2.11, 6.03], [3.74, 8.53, 1.28], [6.3, 2.74, 5.9], [6.61, 7.77, 2.71], [6.39, 0.66, 0.49], [7.39, 5.29, 4.5], [9.86, 1.78, 10.3], [0.79, 9.76, 1.22], [10.36, 8.49, 6.68], [4.96, 3.01, 2.45]], "O": [[9.49, 2.54, 1.62], [1.6, 1.3, 4.49], [5.53, 0.78, 6.45], [2.48, 1.77, 9.23], [0.17, 1.57, 8.26], [8.42, 8.58, 2.94], [0.29, 3.41, 6.26], [2.74, 8.14, 5.18], [3.89, 7.62, 9.96], [7.51, 9.14, 10.42], [2.9, 2.05, 2.28], [7.38, 4.8, 7.68], [4.09, 6.92, 6.94], [0.66, 6.71, 6.69], [3.67, 10.35, 5.03], [5.54, 3.05, 7.9], [9.19, 0.03, 5.99], [3.12, 2.3, 6.83], [5.99, 6.78, 4.33], [6.07, 0.16, 8.91], [6.06, 6.69, 9.02], [1.02, 1.2, 0.84], [4.65, 1.8, 10.42], [7.97, 1.48, 9.99], [6.74, 2.6, 1.32], [10.42, 8.66, 4.61], [9.39, 3.62, 9.6], [0.63, 8.44, 8.64], [3.82, 4.05, 0.97], [5.82, 7.32, 0.97], [9.33, 6.0, 4.79], [3.64, 4.37, 3.48], [5.24, 0.99, 2.32], [1.13, 3.79, 3.66], [1.73, 6.17, 0.16], [5.02, 9.77, 0.41], [1.3, 3.59, 0.72], [7.8, 1.85, 7.28], [10.22, 8.16, 1.14], [2.25, 9.19, 2.55], [3.44, 10.05, 8.09], [7.84, 0.45, 2.18], [10.42, 5.47, 1.78], [3.87, 5.05, 8.91], [7.21, 1.41, 4.43], [2.5, 4.73, 5.89], [1.25, 6.36, 3.69], [6.29, 4.47, 10.26], [5.88, 8.79, 7.36], [8.16, 3.62, 5.48], [1.11, 4.74, 8.69], [8.69, 8.85, 7.82], [5.04, 9.02, 2.97], [4.74, 2.28, 4.47], [5.59, 4.69, 5.7], [6.97, 9.57, 4.98], [0.1, 10.56, 2.96], [1.2, 9.91, 6.63], [9.55, 1.87, 4.01], [10.24, 10.3, 10.07], [9.34, 6.51, 9.67], [6.67, 3.76, 3.4], [2.29, 9.58, 10.53], [3.6, 6.59, 2.05], [7.93, 6.12, 2.7]], "Ti": [[2.8, 2.42, 0.49], [7.92, 2.28, 2.69]], "Y": [[2.27, 6.62, 8.58], [3.81, 6.25, 4.67]], "Zr": [[2.02, 5.23, 2.03], [7.26, 10.31, 7.01], [8.79, 10.29, 3.96], [1.45, 10.35, 8.71], [2.82, 2.92, 4.84], [4.81, 5.73, 0.04], [5.42, 0.16, 4.12]]}}, "density": {"method": "The volume that VASP's r²SCAN+rVV10 gave after the learned potential's quench.", "known_error": "It was 4% from the measured density (root mean square) in 45 oxide glasses and dense films.", "g_per_cm3": 8.19}, "thermal_conductivity": {"method": "Calculated by the harmonic theory of Allen and Feldman, in r²SCAN+rVV10 without spin, by our plane-wave PAW DFT code. That relaxed the cell's atoms again at its volume, to 0.003 eV/Å, and found its force constants by perturbation theory, at 500 eV and Γ. They were interpolated to 4×4×4 wavevectors, with the long-ranged forces of the Born charges. A mode's diffusivity sums its couplings to the others by the heat flux, and we gave that sum's delta function a Gaussian's standard deviation of 1.2 meV, which is four spacings of the lower half of the modes. The modes have Bose–Einstein statistics, and the structure is frozen at every temperature. Anharmonicity, the long free paths of sound waves, any electrons' heat and a film's interfaces are left out.", "known_error": "It usually reads low, and it failed its check on films. For about 55 bulk oxide glasses at room temperature, it gave a median 0.8 of the measured value, and 0.65 to 1.1 for eight in ten. About a quarter of those were measured as diffusivities, which we multiplied by our own heat capacities. For 19 oxide and nitride films the median was 0.8 too, but that range was 0.5 to 1.6, and it predicted the changes between one laboratory's films no better than assuming none. In–Zn and In–Ga–Zn oxides read 0.45 to 0.75, and no oxide of Hf or Zr could be checked. Other temperatures are nearly unchecked, and the cold values can be much lower still, as Si₃N₄'s was at 100 K.", "at_300_k_w_per_m_k": 0.862, "along_x_y_and_z_at_300_k_w_per_m_k": [0.868, 0.855, 0.862], "by_temperature_w_per_m_k": {"100 K": 0.402, "150 K": 0.572, "200 K": 0.701, "250 K": 0.795, "300 K": 0.862, "400 K": 0.945, "500 K": 0.991, "600 K": 1.02}}, "dielectric_response": {"method": "Perturbation theory in r²SCAN+rVV10 by our DFT code, on a shifted 2×2×2 mesh, with the ions' part from the harmonic modes at Γ. One soft mode can dominate that part in a cell.", "known_error": "These weren't themselves checked against measurements. In 356 oxide cells both constants were a median 2% above those of a method in VASP, whose static constant erred by about 25% against measured oxides. That one was 1.6 to 1.8 times too high for five of nine films with much La or Zr, and only 0.4 to 0.6 of the four highest measured constants, those of Nb₂O₅, SrTa₂O₆, LaLuO₃ and a bismuth borate.", "electronic_dielectric_constant": 4.56, "static_dielectric_constant": 20.3, "mean_born_charges_e": {"Hf": 4.97, "O": -2.49, "Ti": 4.63, "Y": 4.05, "Zr": 4.99}}, "notes_on_the_results": {"remarks": ["1 of the 6 melts showed Bragg peaks at first, and ended amorphous only when cooled again, faster."]}, "run_times": ["r²SCAN+rVV10 relaxation, perturbation theory with a field and Allen–Feldman sums in our DFT code (98 atoms): 766 s on 16 vCPUs (AMD EPYC)."]}